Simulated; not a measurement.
{"formula": "CdZnGe2P4", "space_group": "I-4", "property": "point defect", "of": {"defect": "Li on Zn's site"}, "method": {"name": "HSE06 supercell at one k-point, with the atoms held where r²SCAN left them after a search in PBEsol, and corrected for its size", "program": "VASP 6.6.1, with our DFT code for the band gap and the permittivities, and pydefect 0.10.1 for the correction", "known_error": "Only two deep acceptors' levels were checked, which were 0.06 and 0.13 eV deeper than measured."}, "notes": ["Charges from +1 to −1 were calculated, in a supercell of 48 atoms whose images lie 10.4 Å apart. There, at one mean-value k-point, away from Γ, VASP relaxed eight defect structures with PBEsol, and then, with r²SCAN, the best at each charge that the defect held. A relaxation stops, often at its first step in the second functional, once it is predicted to gain under 4 meV more in the first or 8 meV in the second, and that gain is counted. One that runs out of steps may have up to 50 meV left. The size correction (after Kumagai and Oba) uses a static permittivity of 12.8 to 12.9 by axis.", "Only the nearest neighbours are listed, so longer bonds may be left out.", "A shallow level's depth isn't the hybrid's own, since the model takes its mass and permittivity from the study in r²SCAN.", "The remaining notes are on the crystal's structure and ground state.", "The gap in r²SCAN is typically 20 to 30% too narrow, by our tests."], "caution": "Some of these results are doubtful; see the notes after them.", "structure": {"cell": {"a": 5.594, "c": 10.817}, "sites": [["Cd", "2a", 0, 0, 0], ["Zn", "2c", 0, 0.5, 0.25], ["Ge", "2b", 0, 0, 0.5], ["Ge", "2d", 0, 0.5, 0.75], ["P", "8g", 0.2311, 0.2379, 0.6302]], "relaxed_in": "r²SCAN", "starting_structure": "a calculated one from the Open Quantum Materials Database"}, "values": {"host_band_gap_eV": 1.84, "stable_charges": [0, -1], "transition_levels": [{"charges": "0/-1", "above_valence_band_eV": 0.03, "below_conduction_band_eV": 1.82, "kind": "shallow acceptor"}]}, "ground_state": {"method": "r²SCAN", "program": "our DFT code", "energy_above_hull_meV_per_atom": 12, "magnetic_order": "none"}, "notes_on_the_results": {"notes": ["VASP then ran HSE06 on two of the defect's structures and on the perfect cell, with the atoms held. Those are the states that were stable in r²SCAN or might become so, and the hybrid hasn't tested any other charge. The valence-band top is the perfect cell's highest level, moved by r²SCAN's step from its k-point to the true top, and the gap of 1.8 eV is HSE06's by our DFT code.", "As the Fermi level rises through the gap, the defect's charge goes from 0 to −1. (0/−1) is shallow: no deeper state of its hole was found, and a hydrogen-like model with a calculated band mass of 0.35 free-electron masses binds it by roughly 0.029 eV. No positive state was found to be stable in the gap.", "Counting from the valence-band top, the study from r²SCAN's energies, in the same gap, has (0/−1) shallow, about 0.029 eV from the valence-band top by a hydrogen-like model.", "At a charge of −1, it has 4 P at 2.40 Å, where Zn had 4 P at 2.39 Å.", "In HSE06 some of the charge is in a band at a charge of 0, so that state is left out.", "These further numbers aren't settled. A state at a charge of 0 isn't counted, since some of the charge is in a band. If it is counted, then by HSE06's own states, at 0 and −1, (0/−1) lies 0.10 eV above the valence-band top. The energy of so spread a hole depends on the cell. At its one k-point, the perfect crystal's highest filled level lies 0.22 eV below the valence-band top, and the hole gains up to 0.13 eV by exchange with itself."]}, "run_times": {"this_property": ["Our DFT code, r²SCAN single point (8 atoms, 4×4×4 k-mesh): 5 s on 4 vCPUs (Intel Xeon 6975P-C).", "Our DFT code, HSE06 single point with band energies (8 atoms, 5×5×5 k-mesh, bands at 2 k-points): 71 s on 16 vCPUs (AMD EPYC).", "Our DFT code, r²SCAN single point with band energies (8 atoms, 128 k-points, bands at 4 k-points): 6 s on 4 vCPUs (AMD EPYC).", "Our DFT code, r²SCAN DFPT Γ-point phonons, permittivity and Born charges with their ground state (8 atoms, 128 k-points, 9×9×9 k-mesh for the density and further k-points of its own for the field's response): 1.7 min on 16 vCPUs (AMD EPYC).", "pydefect, finite-size charge corrections, 8 runs: 2 to 4 s each on 4 vCPUs, summing to 19 s.", "Its runs, timed or not, include those on the perfect crystal, and the semilocal search for the defect's structures."]}}